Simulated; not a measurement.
{"formula": "Ta3N5", "space_group": "Cmcm", "property": "point defect", "of": {"defect": "P on Ta's site", "site": ["Ta", "8f", 0, 0.1334, 0.56]}, "method": {"name": "r²SCAN supercell at one k-point, searched from several starting structures in PBEsol, relaxed in VASP, given its energies by single points in our DFT code, corrected for its size, and set against HSE06's band edges, with VASP's changes of energy in a larger supercell of 160 atoms", "program": "VASP 6.6.1 for the supercells' structures, with our DFT code for their energies, our DFT code for the band edges and the permittivity, and pydefect 0.10.1 for the correction", "known_error": "This sort of defect wasn't checked systematically, but donors' levels deeper than 0.1 eV were 0.4 eV from measured ones on average, and anion vacancies' 0.6 eV; formation energies were 0.5 eV off for Schottky and Frenkel pairs, nearly all in halides, and a like calculation of neutral oxygen vacancies was 0.8 eV off; those tests had no larger supercell. All those tests but the oxygen vacancies' had VASP's energies for the supercells, and not our DFT code's. The cells weren't relaxed again in our DFT code, which would usually change the energies only slightly."}, "notes": ["An electron that might trap itself beside it wasn't sought. This P has no valence electron left to give once the defect's charge is 0, so at +4 the further holes are on the host's atoms. Only the nearest neighbours are listed, so longer bonds may be left out. An element's sites are numbered in the order in which the structure lists them.", "The remaining notes are on the crystal's structure and ground state.", "The gap in r²SCAN is typically 20 to 30% too narrow, by our tests."], "caution": "Some of these results are doubtful; see the notes after them.", "structure": {"cell": {"a": 3.873, "b": 10.26, "c": 10.296}, "sites": [["Ta", "4c", 0, 0.1968, 0.25], ["Ta", "8f", 0, 0.1334, 0.56], ["N", "4c", 0, 0.7631, 0.25], ["N", "8f", 0, 0.047, 0.1188], ["N", "8f", 0, 0.3079, 0.0741]], "relaxed_in": "r²SCAN", "starting_structure": "a measured one from the Crystallography Open Database"}, "values": {"host_band_gap_eV": 2.24, "stable_charges": null, "transition_levels": [{"charges": "+4/+3", "above_valence_band_eV": 0.89, "below_conduction_band_eV": 1.35}, {"charges": "+3/+2", "above_valence_band_eV": null, "below_conduction_band_eV": null}, {"charges": "+2/0", "above_valence_band_eV": null, "below_conduction_band_eV": null}], "formation_energy_with_fermi_level_at_valence_band_top_eV": {"+4": -1.25, "+3": -0.37, "+2": null, "0": 2.53, "-1": 5.09, "-2": 7.27}, "formation_energy_with_fermi_level_in_mid_gap_eV": null, "growth_for_these_energies": {"chemical_potentials_from_elements_at_0_K_eV": {"P": -0.36, "Ta": -1.7}, "in_equilibrium_with": ["solid TaN from the Materials Project", "solid TaP from the Materials Project"]}, "unpaired_electrons": {"+4": 0, "+3": 1, "+2": 0, "0": 0}}, "ground_state": {"method": "r²SCAN", "program": "our DFT code", "energy_above_hull_meV_per_atom": 0, "magnetic_order": "none"}, "notes_on_the_results": {"notes": ["Charges from +4 to −2 were calculated, in a supercell of 80 atoms whose images lie 10.3 Å apart. There, at one mean-value k-point, away from Γ, VASP relaxed 88 defect structures with PBEsol, and then, with r²SCAN, the best at each charge that the defect held. A relaxation stops, often at its first step in the second functional, once it is predicted to gain under 4 meV more in the first or 8 meV in the second, and that gain is counted. One that runs out of steps may have up to 50 meV left. The size correction (after Kumagai and Oba) uses a static permittivity of 33 to 56 by axis. Each of two sites of Ta had its own search through the charges. The numbers here are for the site Ta2, on which the defect costs least in r²SCAN, to within 0.1 eV, in mid-gap.", "Aligned by the mean electrostatic potential, HSE06's valence-band top lies 0.43 eV below r²SCAN's, and its conduction-band bottom 0.22 eV above r²SCAN's, whose gap is 1.58 eV with the supercell's settings. These values leave out spin–orbit coupling, which hardly changes the ground state's gap. Unless it is said below, a deep level stays put while those edges move, so its depth changes by that edge's shift.", "The formation energies and levels are from single points in our DFT code with r²SCAN, at the same k-point, on the structures that VASP relaxed: the perfect cell's and the defect's at charges of +4, +3, +2, +1, 0, −1 and −2, and also as the trapped hole distorts it. The elements' energies are our DFT code's too, as the chemical potentials are. The structures, the spins, the orbitals that decide which states count, the changes in the larger supercell and the relaxation that follows a capture are VASP's. So are r²SCAN's own gap and band edges above. Any other structure's energy is VASP's, plus the two codes' difference at the nearest of those charges.", "With r²SCAN, VASP also relaxed the states that are stable or nearly so in a larger supercell, of 160 atoms whose images lie 12.9 Å apart, and corrected them likewise. That changed their energies by +0.11 eV at +4, +0.08 eV at +3, +0.04 eV at +2, 0.00 eV at +1, −0.02 eV at 0 and +0.03 eV at −1. The results include those changes, while the structures, the relaxation that follows a capture and any other state's energy are the first cell's. Counting from the valence-band top, the first cell alone gave (+4/+3) at 0.91 eV; (+3/0) at 1.00 eV. Not all of that is settled.", "No negative state was found to be stable in the gap (though the crossing (0/−2) lies only 0.13 eV inside the conduction band).", "At a charge of 0, it has 4 N at 1.65 to 1.75 Å, where Ta had 6 N at 1.95 to 2.26 Å (of which 2 N are now 2.72 to 2.80 Å away), and lies 0.3 Å off the site. At a charge of +3, with one unpaired electron and 73% of the atoms' spin on two N, it has 4 N at 1.61 to 1.71 Å, where Ta had 6 N at 1.95 to 2.26 Å (of which 2 N are now 2.53 to 2.78 Å away), and lies 0.6 Å off the site, and one N atom has moved 1.4 Å towards the defect's site, and two N have formed a bond of 1.37 Å. At a charge of +4, it has 4 N at 1.61 to 1.72 Å, where Ta had 6 N at 1.95 to 2.26 Å (of which 2 N are now 2.53 to 2.58 Å away), and lies 0.7 Å off the site, and one N atom has moved 1.7 Å towards the defect's site, and two N have formed a bond of 1.44 Å.", "At a charge of −2 it or the atoms near it can rearrange, but the best such structure that was found misses being stable by 0.27 eV where it comes nearest: it has 3 N at 1.71 to 1.76 Å, where Ta had 6 N at 1.95 to 2.26 Å (of which 3 N are now 2.52 to 2.63 Å away), and lies 0.4 Å off the site.", "By these energies the crystal can't form from N₂ at 1000 K and 1 bar (−1.03 eV for N), so the growth that needs the least of that gas is taken, whether or not it is the best.", "The following capture's numbers are only for information, and aren't settled, since the energy of one of its two charges isn't. At a charge of +2 the defect can capture a hole from the valence-band top, which frees 1.25 eV. The atoms then move, by 2.8 amu^½ Å in mass-weighted distance, and give 0.88 eV to phonons, so the emission peaks at 0.38 eV. Of that relaxation, 0.19 eV is the correction for the cell's size, mostly for the ions' polarisation beyond it. The motion and its forces are only those within the cell. By the forces that set off that motion, the phonons' mean energy is 64 meV, and so the Huang–Rhys factor is 14. That makes the band 0.56 eV wide at half its height in the cold, and 0.61 eV at 300 K. The two states' parabolas cross 0.04 eV up, which is the classical barrier to capture without light. Any error in HSE06's gap passes into these energies. This capture is at the level (+3/+2), 1.25 eV above the valence-band top and 0.98 eV below the conduction-band bottom. That isn't among the levels above, since the state at a charge of +2 misses being stable by 0.29 eV where it comes nearest. In that state, it has 4 N at 1.62 to 1.67 Å, where Ta had 6 N at 1.95 to 2.26 Å (of which 2 N are now 2.52 to 2.82 Å away), and lies 0.5 Å off the site, and one N atom has moved 1.4 Å off its site, and two N have formed a bond of 1.49 Å.", "The levels on the other site are only for information, and are from r²SCAN's energies in the first supercell, counted from HSE06's valence-band top. On Ta1 it costs 0.85 eV more in mid-gap, and has (+4/+3) at 0.85 eV; (+3/0) at 1.10 eV; (0/−1) at 1.75 eV; (−1/−2) at 2.09 eV.", "The closed shell at a charge of +2 came out unstable beside a stable open one, from whose structure it wasn't started. So a lower form or spin of it may have been missed, and its energy and levels aren't settled. That charge may be the lowest in mid-gap, so the energy there isn't settled.", "These numbers aren't settled, and are only for information. The charges that came out stable are +4, +3 and 0. With the Fermi level at the valence-band top, the formation energy came out at 0.89 eV at a charge of +2. Counted from the valence-band top, the runs put the level (+3/0) at 0.97 eV. In mid-gap the formation energy came out at 2.53 eV.", "With the Fermi level at the valence-band top, the formation energy is 2.45 eV at a charge of +1. By these runs that charge is never stable.", "With the Fermi level less than 0.31 eV above the valence-band top its energy is below zero, so it would form until it had pushed the Fermi level back.", "This defect has no settled list of stable charges in r²SCAN, HSE06 or DD-RSH-CAM, so the functionals aren't compared on those, or on whether it has donor or acceptor levels. The one level that can be compared is (+4/+3): r²SCAN, HSE06 and DD-RSH-CAM put it 40%, 46% and 46% of the way up their gaps, and differ by 6% of the gap. Levels that aren't settled in r²SCAN, HSE06 or DD-RSH-CAM are left out of this comparison, and the functionals may differ more on those. These results aren't independent: each hybrid starts from r²SCAN's structures and spins and tries no other charge, and r²SCAN takes HSE06's band edges. The programs differ too, since r²SCAN's energies are our DFT code's and a hybrid's are VASP's, which can account for part of any disagreement. In r²SCAN, the two programs put this defect's levels up to 0.02 eV apart, or 1.1% of the gap."]}, "run_times": {"this_property": ["Our DFT code, r²SCAN single point, 10 runs: from 7 s (16 atoms, 48 k-points) to 63 s (80 atoms, 1 k-point, spin-polarised, charged cell) on 4 vCPUs, summing to 6.0 min.", "Our DFT code, HSE06 single point with band energies (16 atoms, 81 k-points, bands at 10 k-points): 2.4 min on 16 vCPUs (AMD EPYC).", "Our DFT code, r²SCAN single point with band energies, 2 runs (16 atoms, 96 k-points): 10 s (bands at 4 k-points) and 16 s (bands at 15 k-points) on 4 vCPUs.", "Our DFT code, r²SCAN DFPT Γ-point phonons, permittivity and Born charges with their ground state (16 atoms, 80 k-points, further k-points of its own for the field's response): 58 s on 16 vCPUs (Intel Xeon).", "pydefect, finite-size charge corrections, 111 runs: 2 to 7 s each on 4 vCPUs, summing to 5.0 min.", "Its runs, timed or not, include those on the perfect crystal, and any on an element, but not those behind its hull of competing phases."]}}